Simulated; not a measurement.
{"formula": "Li3Mn3TiO8", "space_group": "P-1", "property": "relaxed structure and formation energy", "method": {"name": "r²SCAN+U (U = 1.7 eV on Mn and 1.4 eV on Ti)", "program": "dft", "known_error": "On oxides and halides with a U in our tests, it missed measured formation enthalpies by 0.03 eV per atom and volumes by 1% on average. Its competing phases and elements may have used any of our builds. Put on one zero, their energies agreed within 0.13 meV per atom in nine of ten, but about one magnetic run in fifty ended in another state."}, "notes": ["A learned potential took the relaxation's first steps, and DFT finished it. No distortion of lower symmetry was looked for, except any that an order of spins or orbitals brings, so the crystal may be unstable against one.", "The hull is built from a list of measured and predicted phases of these elements, in the same method. Most of those were relaxed by a learned potential and then loosely by DFT, which in a few left the potential's cell as it was.", "The energies of the metals with a U, and of O₂, F₂ and Cl₂, each have a shift that is fitted to measured formation enthalpies.", "A label such as Li1 counts that element's sites, in the structure's order.", "The crystal's structure is within 0.1 Å of space group C2/m.", "The formation energy is relative to bcc Li, Mn's fitted energy, Ti's fitted energy and O₂'s fitted energy.", "In our tests on oxides, the gap in r²SCAN with a U missed measured ones by 0.5 eV on average, and was about as often too wide as too narrow.", "r²SCAN+U can choose the wrong magnetic order, or give one to a crystal that really has none."], "caution": "Some of these results are doubtful; see the notes after them.", "structure": {"cell": {"a": 5.692, "b": 5.86, "c": 5.998, "alpha": 118.04, "beta": 118.26, "gamma": 90.18}, "sites": [["Li", "1a", 0, 0, 0], ["Li", "1d", 0.5, 0, 0], ["Li", "1g", 0, 0.5, 0.5], ["Mn", "1c", 0, 0.5, 0], ["Mn", "1e", 0.5, 0.5, 0], ["Mn", "1f", 0.5, 0, 0.5], ["Ti", "1b", 0, 0, 0.5], ["O", "2i", 0.2565, 0.7864, 0.5163], ["O", "2i", 0.2406, 0.2141, 0.4839], ["O", "2i", 0.2449, 0.7167, 0.99], ["O", "2i", 0.2263, 0.2522, 0.9527]], "relaxed_in": "r²SCAN+U (U = 1.7 eV on Mn and 1.4 eV on Ti)", "before_relaxation": {"source": "a calculated one from the Materials Project", "space_group": "P-1", "cell": {"a": 5.874, "b": 5.984, "c": 6.026, "alpha": 118.36, "beta": 118.1, "gamma": 92}, "sites": [["Li", "1a", 0, 0, 0], ["Li", "1d", 0.5, 0, 0], ["Li", "1g", 0, 0.5, 0.5], ["Mn", "1c", 0, 0.5, 0], ["Mn", "1e", 0.5, 0.5, 0], ["Mn", "1f", 0.5, 0, 0.5], ["Ti", "1b", 0, 0, 0.5], ["O", "2i", 0.2243, 0.756, 0.4609], ["O", "2i", 0.245, 0.2072, 0.481], ["O", "2i", 0.2458, 0.7126, 0.9879], ["O", "2i", 0.2499, 0.2267, 0.9472]]}}, "values": {"formation_energy_eV_per_atom": -2.343, "energy_above_hull_meV_per_atom": 66, "band_gap_eV": 1.56, "gap_is_direct": false, "least_direct_gap_eV": 1.68, "density_g_per_cm3": 4.03, "volume_Å3_per_atom": 9.92, "magnetic_order": "ferrimagnetic", "kind_of_order_is_decided_in_this_method": false, "net_moment_μB_per_formula_unit": 4.0, "dimensions_of_bonding": 3, "is_polar": false, "nearest_neighbours_Å": {"Mn–O": 1.92, "Ti–O": 1.92, "Li–O": 2.16}, "neighbours": {"Li1, Li2 and Li3": "6 O at 2.16 to 2.19 Å [LiO₆ octahedron, angles 82 to 98°]", "Mn1, Mn2 and Mn3": "6 O (4 at 1.92 to 1.95 and 2 at 2.29 to 2.31 Å) [MnO₆ octahedron, uneven bonds, angles 80 to 100°]", "Ti": "6 O (4 at 1.92 and 2 at 2.03 Å) [TiO₆ octahedron, angles 85 to 95°]", "O1 and O2": "1 Ti at 1.92 Å, 2 Mn (1 at 1.93 to 1.94 and 1 at 2.31 Å) and 2 Li at 2.16 Å", "O3": "3 Mn (1 at 1.92, 1 at 1.93 and 1 at 2.29 Å, the nearest two 95° apart) and 3 Li (1 at 2.16, 1 at 2.17 and 1 at 2.19 Å)", "O4": "2 Mn at 1.95 Å, 1 Ti at 2.03 Å and 2 Li at 2.16 Å"}, "shortest_distances_of_other_pairs_Å": {"Li–Li": 2.85, "Mn–Mn": 2.85, "Mn–Ti": 2.85, "Li–Mn": 2.93, "Li–Ti": 2.93}, "lowest_mixture_of_other_formulas": [{"formula": "Li2MnO3", "space_group": "C2/m", "share_of_atoms": 0.333, "formation_energy_eV_per_atom": -2.198, "structure_is_from": "the Materials Project"}, {"formula": "Mn3O4", "space_group": "I4_1/amd", "share_of_atoms": 0.311, "formation_energy_eV_per_atom": -2.061}, {"formula": "Li2TiO3", "space_group": "C2/c", "share_of_atoms": 0.2, "formation_energy_eV_per_atom": -2.877, "structure_is_from": "the Materials Project"}, {"formula": "Li2MnTi3O8", "space_group": "P2_13", "share_of_atoms": 0.156, "formation_energy_eV_per_atom": -2.959, "structure_is_from": "the Materials Project"}], "energy_above_that_mixture_meV_per_atom": 66}, "notes_on_the_results": {"notes": ["Through its 6 O, each Li shares edges with 4 Li, 4 Mn and 2 Ti, and corners with 6 Mn. Through its 6 O, each Mn shares edges with 4 Li, 4 Mn and 2 Ti, and corners with 6 Li. Through its 6 O, Ti shares edges with 6 Li and 6 Mn.", "Another structure of this formula, one from the Materials Project in space group P-1, lies 11 meV per atom above the crystal.", "The magnetic order is undecided, since the lowest states are too close to rank with confidence.", "Occupations of the d shells' natural orbitals, out of 1 for each spin, with U = 1.7 eV on Mn and 1.4 eV on Ti: Mn2, majority 1.00 × 3, 0.98, 0.46 and minority 0.25, 0.14, 0.09, 0.08, 0.06; Mn1, majority 1.00 × 3, 0.98, 0.46 and minority 0.25, 0.15, 0.10, 0.08, 0.06; Mn3, majority 1.00 × 2, 0.99, 0.98, 0.47 and minority 0.26, 0.14, 0.10, 0.08, 0.07; Ti, majority 0.32, 0.29, 0.19, 0.17 × 2 and minority 0.33, 0.29, 0.17, 0.16, 0.15.", "The electrons with a U may settle in several states, and this is the lowest that a search found in this cell.", "The band gap is indirect, from the zone-boundary point k = (0.5, 0.5, −0.5) to a point near k = (−0.52, 0.19, 0.38). Both edges of the gap belong to the majority spin. The least direct gap within one spin lies at a point near k = (0.43, 0.26, −0.45). Here k is in the reciprocal axes of the conventional cell."]}, "run_times": {"relaxation_and_ground_state": ["The learned potential PET-OMat, first guess at the structure, which DFT may not use (15 atoms): 7 s on 4 vCPUs (AMD EPYC).", "r²SCAN+U single point, 11 runs (15 atoms, spin-polarised): from 12 s (48 k-points, light settings) to 25 s (4×4×4 k-mesh) on 4 vCPUs (Intel Xeon), summing to 3.2 min.", "r²SCAN+U single point, 30 runs (spin-polarised): from 9 s (30 atoms, 24 k-points, light settings) to 75 s (30 atoms, 140 k-points) on 16 vCPUs (Intel Xeon), summing to 12 min.", "r²SCAN+U search for the lowest filling of the orbitals, 2 runs (15 atoms, 3×3×3 k-mesh, spin-polarised, light settings): 19 to 41 s each on 4 vCPUs (Intel Xeon).", "r²SCAN+U relaxation, 6 runs (spin-polarised): from 15 s (15 atoms, 4×4×4 k-mesh, 5 steps) to 77 s (30 atoms, 32 k-points, 12 steps) on 16 vCPUs (Intel Xeon), summing to 3.4 min.", "r²SCAN+U single point with band energies, 3 runs (15 atoms, 280 k-points, spin-polarised): from 32 s (bands at 30 k-points) to 48 s (bands at 60 k-points) on 16 vCPUs (Intel Xeon), summing to 1.9 min.", "Together these used 4.8 vCPU-hours."]}}